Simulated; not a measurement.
{"formula": "CaBeF4", "space_group": "I4_1/a", "property": "effective masses", "method": {"name": "r²SCAN without spin–orbit coupling or phonons, as the bare bands' conductivity masses, averaged over each edge's carriers at 300 K", "program": "The DFT code and BoltzTraP2 26.3.1", "known_error": "We have no test on bands as narrow as its holes', whose masses depend strongly on the functional, and whose real carriers often hop as small polarons, while in our tests the electrons' masses of 12 semiconductors were 8% off HSE06's."}, "notes": ["A carrier's mass is the harmonic mean over directions.", "The distance to the next band is the least at one k-point, among the states within 0.1 eV of the edge.", "Coordinates of k are in the reciprocal axes of the conventional cell.", "The remaining notes are on the crystal's structure and ground state.", "The gap of a halide in r²SCAN is typically 25 to 35% too narrow, by our tests."], "values": {"electron_mass_mₑ": 0.58, "electron_masses_by_direction_mₑ": {"in the ab plane": 0.56, "along c": 0.61}, "electron_density_of_states_mass_mₑ": 0.57, "effective_density_of_conduction_states_at_300_K_per_cm3": 1.1e+19, "conduction_bottom_at": "Γ", "distance_to_the_next_conduction_band_eV": 0.62, "hole_mass_mₑ": 9.8, "hole_masses_by_direction_mₑ": {"in the ab plane": 8.6, "along c": 14}, "hole_density_of_states_mass_mₑ": 18, "effective_density_of_valence_states_at_300_K_per_cm3": 2e+21, "valence_top_at": "near k = (0.09, 0.2, 0.01)", "distance_to_the_next_valence_band_eV": 0.0}, "structure": {"origin_choice": 2, "cell": {"a": 4.834, "c": 11.098}, "sites": [["Ca", "4a", 0, 0.25, 0.125], ["Be", "4b", 0, 0.25, 0.625], ["F", "16f", 0.1255, 0.0052, 0.6993]], "relaxed_in": "r²SCAN", "starting_structure": "a calculated one, made by putting other elements into a structure from the Materials Project or the Crystallography Open Database and relaxing it with the learned potential PET-OMat"}, "ground_state": {"method": "r²SCAN", "program": "dft", "energy_above_hull_meV_per_atom": 12, "magnetic_order": "none"}, "notes_on_the_results": {"notes": ["The remaining notes are on the crystal's structure and ground state.", "The crystal lies 12 meV per atom above another structure of this formula, one from OQMD in space group I4_1/amd."]}, "run_times": {"this_property": ["r²SCAN single point with band energies, 3 runs (12 atoms, 75 k-points): from 6 s (bands at 1 k-point) to 17 s (bands at 130 k-points) on 4 vCPUs (Intel Xeon), summing to 37 s.", "r²SCAN single point with band energies, 3 runs (12 atoms, 75 k-points): from 7 s to 13 s (both of those: bands at 320 k-points) on 16 vCPUs (Intel Xeon), summing to 28 s.", "BoltzTraP2, band interpolation and Boltzmann transport (12 atoms, 7 bands, 446 irreducible k-points): 10 s on 4 vCPUs (AMD EPYC).", "Together these used 11 vCPU-minutes."]}}